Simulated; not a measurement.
{"formula": "Ba2Au7Zn", "space_group": "P-4m2", "property": "Bader charges", "method": {"name": "r²SCAN, with Bader's analysis of the density", "program": "our DFT code", "known_error": "In our tests on over 100 crystals, our DFT code's and VASP's mean charges of an element differed by 0.01 e in the median, and by about 0.3 e at most, in perchlorates, where our DFT code's match a calculation with all the electrons."}, "notes": ["Sites are numbered by element in the order of the structure's list, and are given only where an element's atoms differ by 0.05 e or more.", "A Bader charge is not an oxidation state: in a salt it's usually smaller, and in an alloy it also counts how the atoms share the space.", "Our own script averages the atoms' charges, and gives any maximum of the density on a bond between two like atoms of a non-metal or metalloid to those atoms.", "Electrons between the atoms, as in an electride, count as an atom's unless the density has a maximum there.", "The values leave out spin–orbit coupling."], "structure": {"cell": {"a": 4.664, "c": 11.134}, "sites": [["Ba", "2g", 0, 0.5, 0.244], ["Au", "1a", 0, 0, 0], ["Au", "1b", 0.5, 0.5, 0], ["Au", "1c", 0.5, 0.5, 0.5], ["Au", "2g", 0, 0.5, 0.6219], ["Au", "2g", 0, 0.5, 0.8621], ["Zn", "1d", 0, 0, 0.5]], "relaxed_in": "r²SCAN", "starting_structure": "a calculated one from the Alexandria database"}, "values": {"mean_charges_e": {"Ba": 1.42, "Au": -0.46, "Zn": 0.36}, "charges_of_unlike_sites_e": {"Au1": -0.36, "Au2": -0.35, "Au3": -0.41, "Au4": -0.61, "Au5": -0.43}, "mean_basin_volumes_Å3": {"Ba": 26.2, "Au": 24.7, "Zn": 17.0}}, "ground_state": {"method": "r²SCAN", "program": "our DFT code", "energy_above_hull_meV_per_atom": 71, "magnetic_order": "none"}, "run_times": {"this_property": ["Our DFT code, r²SCAN single point with Bader charges (10 atoms, 384 k-points): 62 s on 4 vCPUs (Intel Xeon)."]}}